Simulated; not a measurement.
{"material": "amorphous Sb₂₅Si₂₀Ge₁₃Se₄₂", "family": "selector and phase-change alloys", "design": {"base": "Se", "second": "Ge", "second_percent": 13, "third": "Sb", "third_percent": 25, "fourth": "Si", "fourth_percent": 20}, "nominal_atomic_percent": {"Ge": 13.0, "Sb": 25.0, "Se": 42.0, "Si": 20.0}, "method": "One cell of this glass, which learned potentials quenched from the melt and DFT then relaxed. One cell's values scatter about the glass's. The melts were cooled under a load, which was chosen to bring six trial glasses near their measured densities. So fast a quench leaves more disorder than a real glass has, and the composition may really crystallise or unmix. The cells were relaxed in r²SCAN+rVV10 at one k-point, without spin, first by VASP and then more tightly by our DFT code, which moved this cell's atoms by up to 0.58 Å. The density, the neighbours, the spectrum and HSE06's levels are our DFT code's, of the cells as it left them. The moduli, the formation energy and any dielectric constant are VASP's, of the cells as VASP had left them. A cell counts as relaxed if no force is over 0.15 eV/Å. A learned potential proposes how the ions follow a strain or a field, and directions in which it slides are pinned. That can leave one cell's modulus a fifth too high. The moduli are Voigt's averages, an upper bound. Neighbours are counted within 0.4 Å of the sum of their covalent radii but not across four-membered rings, and their means are over the atoms. The mean bond length averages each kind of bond's median. The formation energy is from the elements' crystals and molecules, whose runs had their own cutoff and k-meshes, with no correction. The electrons' responses are plain r²SCAN's. The spectrum is our DFT code's, of independent electrons on a 2×2×2 mesh, with the empty bands raised by HSE06's shift. Tauc's line is fitted where α is 100,000 to 400,000 per cm. The index is at 1550 nm, from that spectrum alone. The index leaves out the defects' absorption, below the Tauc gap or under 0.25 eV in r²SCAN. From that cut up to the foot of the range of Tauc's fit, or to 0.2 eV above the cut if that is higher, ε₂ is capped by a curve of Tauc's form, (1 − cut/E)², which is scaled to meet the spectrum there, so that ε₂ falls to zero with no step. That shape is a choice. The cut, and the share of ε₂ that the cap keeps, are the whole glass's. A nearly gapless cell's index can be a fifth from the others'. In plain r²SCAN this cell's gap is 0.41 eV at Γ, but 0.11 eV on the spectrum's mesh, so a gap at Γ overstates its band gap.", "check_against_measurements": {"summary": "Against measurements on chalcogenide films and glasses, this method's mean error, and its root-mean-square error in a change, were: density 3% low and 4% (32 cases, and 1 with no value); Young's modulus 14% low and 20% (32 cases); index 7% high and 11% (18 cases); dielectric constant κ 4% high and 24% (8 cases, and 2 with no value); Tauc gap 22% low and 29% (27 cases). Over amorphous materials of all sorts, they were 1% high and 2% for 50 bond lengths, and 1% high and 13% for 53 coordination numbers. Between like materials the Tauc gap did no better than predicting no change. There were too few cases to judge dielectric constant κ. No formation energy or thermal conductivity was compared. The check didn't have the cap on the spectrum, or our DFT code's relaxation, spectra and levels, so the errors with those are untested.", "properties": {"density": {"bar": "met", "least_change_taken_as_resolved": "10%"}, "Young's modulus": {"bar": "missed, with an error in a change of 20%, against a bar of 13% and 44% for predicting no change", "least_change_taken_as_resolved": "22%"}, "refractive index": {"bar": "missed, with an error in a change of 11%, against a bar of 3.5% and 22% for predicting no change", "least_change_taken_as_resolved": "13%"}, "mean bond length": {"bar": "missed, with an error in a change of 2.7% among films, against a bar of 2% and 22% for predicting no change", "least_change_taken_as_resolved": "4%"}, "mean coordination number": {"bar": "missed, with an error in a change of 13% (15% among films), against a bar of 10% and 69% for predicting no change", "least_change_taken_as_resolved": "17%"}}, "failed": {"Tauc gap, between like materials": "an error in a change of 29%, against a bar of 9% and 24% for predicting no change"}}, "atoms_in_the_cell": {"Ge": 13, "Sb": 24, "Se": 41, "Si": 20}, "density_g_per_cm3": 4.349, "youngs_modulus_gpa": null, "mean_coordination": 2.939, "mean_bond_length_angstrom": 2.496, "formation_energy_ev_per_atom": -0.143, "refractive_index": 3.251, "tauc_gap_ev": null, "bulk_modulus_gpa": null, "shear_modulus_gpa": null, "hse06_gap_between_levels_at_gamma_ev": 0.609, "failures": ["It gave no response to a field. As VASP had left it, its gap in r²SCAN is under 0.25 eV, which is too narrow for a finite field."], "structure_from_the_learned_potential": {"cubic_cell_side_angstrom": 14.27, "positions_angstrom": {"Ge": [[7.693, 11.432, 0.512], [9.088, 1.391, 9.493], [6.119, 14.135, 4.648], [5.38, 10.56, 10.926], [2.505, 8.178, 1.139], [10.808, 8.808, 10.14], [1.678, 6.312, 2.691], [9.419, 4.391, 11.29], [0.114, 7.902, 8.852], [5.662, 10.419, 1.472], [5.449, 11.836, 5.02], [4.983, 11.556, 7.402], [3.249, 12.283, 4.132]], "Sb": [[1.561, 10.314, 4.429], [7.017, 1.059, 7.972], [8.529, 0.29, 5.709], [8.555, 12.43, 12.396], [8.804, 13.487, 1.813], [9.231, 10.907, 3.932], [8.785, 0.944, 13.292], [7.258, 8.975, 11.966], [6.584, 9.748, 3.934], [9.2, 6.226, 13.235], [8.875, 12.101, 9.421], [5.699, 6.841, 10.734], [1.522, 10.593, 1.565], [4.316, 6.056, 13.136], [11.862, 3.32, 11.084], [11.623, 7.562, 12.396], [5.112, 7.819, 0.975], [11.295, 2.456, 8.404], [11.796, 11.303, 10.23], [8.327, 9.283, 9.34], [3.824, 12.331, 1.544], [7.425, 2.642, 11.23], [10.874, 0.611, 11.368], [6.02, 12.817, 9.518]], "Se": [[1.526, 6.944, 7.155], [12.363, 13.118, 13.885], [8.87, 5.637, 9.257], [0.22, 6.1, 10.412], [13.615, 11.735, 4.354], [14.223, 13.816, 10.474], [4.937, 9.117, 7.475], [3.34, 0.916, 10.004], [9.027, 12.069, 6.352], [4.368, 1.192, 5.724], [9.026, 9.444, 0.929], [0.665, 0.45, 6.234], [11.8, 9.532, 6.424], [8.58, 7.693, 6.344], [7.602, 2.671, 2.793], [7.188, 6.221, 3.173], [6.465, 4.482, 13.958], [12.123, 5.972, 7.168], [9.312, 4.103, 5.703], [2.715, 12.342, 7.605], [3.637, 4.696, 9.368], [9.895, 4.417, 0.807], [12.554, 9.731, 1.448], [0.01, 10.598, 12.539], [1.264, 3.014, 11.867], [12.71, 3.916, 3.478], [5.067, 1.2, 0.887], [12.941, 2.402, 0.355], [1.652, 14.045, 13.513], [11.98, 0.422, 3.774], [0.789, 3.221, 8.13], [14.151, 7.553, 3.977], [0.989, 0.787, 2.652], [2.045, 9.502, 9.726], [13.194, 6.227, 0.661], [3.46, 7.335, 4.255], [1.835, 7.746, 13.02], [10.594, 7.05, 3.375], [5.758, 5.198, 6.162], [3.711, 11.196, 12.555], [4.101, 4.12, 2.752]], "Si": [[1.588, 0.794, 11.486], [7.799, 5.771, 5.338], [2.311, 2.923, 9.83], [10.263, 4.696, 7.73], [5.826, 3.293, 1.495], [14.076, 13.925, 4.276], [5.083, 5.768, 4.026], [12.594, 7.653, 2.392], [13.258, 1.888, 2.562], [4.332, 8.846, 9.632], [2.758, 13.83, 5.861], [6.673, 0.585, 2.425], [11.036, 11.579, 12.708], [10.998, 9.577, 13.997], [14.208, 12.89, 12.56], [2.057, 9.764, 12.038], [12.111, 4.319, 1.299], [1.508, 5.313, 8.697], [11.971, 8.025, 8.147], [10.194, 8.651, 4.998]]}}, "structure_relaxed_by_dft": {"cubic_cell_side_angstrom": 14.304, "positions_angstrom": {"Ge": [[7.807, 11.465, 0.451], [9.139, 1.293, 9.686], [6.209, 14.124, 4.663], [5.713, 10.716, 11.265], [2.529, 8.189, 1.219], [10.754, 8.578, 10.097], [1.682, 6.299, 2.741], [9.207, 4.468, 11.34], [13.978, 8.471, 8.966], [5.684, 10.548, 1.458], [5.516, 11.848, 5.102], [5.088, 11.581, 7.492], [3.29, 12.275, 4.228]], "Sb": [[1.631, 10.286, 4.584], [7.137, 1.048, 7.989], [8.651, 0.287, 5.685], [8.745, 12.295, 12.328], [8.908, 13.631, 1.68], [9.219, 10.853, 3.791], [8.802, 0.752, 13.295], [7.48, 8.768, 12.04], [6.566, 9.764, 3.922], [9.081, 6.288, 13.37], [8.869, 12.085, 9.271], [5.757, 6.815, 10.827], [1.572, 10.61, 1.716], [4.338, 6.144, 13.229], [11.698, 3.498, 11.213], [11.534, 7.449, 12.432], [5.158, 7.915, 1.046], [11.26, 2.482, 8.564], [12.151, 10.843, 10.179], [8.32, 9.232, 9.339], [3.761, 12.419, 1.631], [7.367, 2.55, 11.296], [11.062, 0.683, 11.541], [6.179, 12.949, 9.492]], "Se": [[1.223, 7.534, 7.239], [12.502, 13.051, 13.823], [8.721, 5.578, 9.193], [14.165, 6.504, 10.394], [13.726, 11.72, 4.543], [14.269, 13.74, 10.362], [5.118, 9.186, 7.676], [3.134, 1.271, 9.667], [9.132, 12.096, 6.278], [4.5, 1.183, 5.748], [9.061, 9.427, 0.997], [0.801, 0.508, 6.298], [11.657, 9.458, 6.341], [8.535, 7.647, 6.266], [7.604, 2.668, 2.828], [7.154, 6.124, 3.17], [6.461, 4.454, 13.993], [12.012, 5.867, 7.041], [9.224, 3.966, 5.713], [2.836, 12.41, 7.732], [3.28, 5.174, 9.523], [9.966, 4.243, 0.681], [12.612, 9.643, 1.397], [0.235, 10.648, 12.709], [0.927, 3.071, 11.641], [12.77, 3.853, 3.443], [5.119, 1.18, 0.882], [13.003, 2.261, 0.372], [1.802, 14.201, 13.282], [12.091, 0.391, 3.939], [0.638, 3.731, 7.891], [14.136, 7.546, 3.978], [1.004, 0.655, 2.652], [2.37, 9.537, 9.922], [13.216, 6.144, 0.602], [3.439, 7.272, 4.354], [1.897, 7.774, 13.127], [10.58, 6.976, 3.258], [5.709, 5.168, 6.199], [3.927, 11.177, 12.853], [4.061, 4.097, 2.737]], "Si": [[1.493, 0.908, 11.249], [7.756, 5.678, 5.337], [2.043, 3.278, 9.638], [10.193, 4.64, 7.711], [5.831, 3.285, 1.512], [14.2, 13.91, 4.387], [5.046, 5.712, 4.051], [12.624, 7.566, 2.349], [13.317, 1.796, 2.595], [4.613, 9.026, 9.916], [2.872, 13.859, 5.945], [6.711, 0.582, 2.439], [11.249, 11.436, 12.644], [11.029, 9.493, 14.026], [0.09, 12.912, 12.498], [2.292, 9.804, 12.158], [12.149, 4.211, 1.253], [1.205, 5.833, 8.688], [11.842, 7.892, 8.027], [10.126, 8.574, 4.869]]}}, "structure_as_vasp_had_left_it": {"cubic_cell_side_angstrom": 14.306, "positions_angstrom": {"Ge": [[7.789, 11.49, 0.492], [9.066, 1.331, 9.729], [6.171, 14.172, 4.689], [5.549, 10.662, 11.138], [2.488, 8.241, 1.136], [10.829, 8.773, 10.123], [1.711, 6.351, 2.703], [9.239, 4.521, 11.36], [0.098, 8.084, 8.863], [5.716, 10.53, 1.482], [5.499, 11.877, 5.084], [4.995, 11.602, 7.46], [3.287, 12.298, 4.155]], "Sb": [[1.607, 10.314, 4.459], [7.037, 1.048, 8.057], [8.602, 0.345, 5.757], [8.584, 12.384, 12.377], [8.888, 13.652, 1.74], [9.27, 10.906, 3.823], [8.687, 0.834, 13.358], [7.42, 8.806, 11.986], [6.615, 9.784, 3.957], [9.121, 6.394, 13.33], [8.884, 12.054, 9.217], [5.706, 6.83, 10.749], [1.568, 10.698, 1.59], [4.355, 6.119, 13.2], [11.71, 3.477, 11.219], [11.597, 7.54, 12.392], [5.121, 7.914, 1.025], [11.204, 2.477, 8.57], [11.816, 11.24, 10.225], [8.328, 9.192, 9.299], [3.838, 12.436, 1.573], [7.322, 2.677, 11.323], [10.959, 0.697, 11.61], [6.111, 12.909, 9.487]], "Se": [[1.509, 7.049, 7.167], [12.415, 13.056, 13.926], [8.768, 5.659, 9.219], [0.132, 6.23, 10.389], [13.676, 11.716, 4.396], [14.203, 13.726, 10.472], [5.003, 9.186, 7.566], [3.249, 0.965, 9.971], [9.184, 12.151, 6.313], [4.428, 1.204, 5.767], [9.064, 9.446, 0.988], [0.716, 0.464, 6.222], [11.794, 9.523, 6.382], [8.616, 7.733, 6.271], [7.636, 2.701, 2.832], [7.22, 6.198, 3.149], [6.516, 4.527, 14.023], [12.086, 5.936, 7.146], [9.285, 4.075, 5.719], [2.722, 12.39, 7.627], [3.531, 4.768, 9.5], [9.977, 4.376, 0.74], [12.591, 9.704, 1.413], [0.049, 10.536, 12.625], [1.058, 2.958, 11.807], [12.813, 3.883, 3.444], [5.106, 1.248, 0.908], [12.976, 2.323, 0.344], [1.685, 14.012, 13.458], [12.036, 0.408, 3.852], [0.758, 3.342, 8.05], [14.167, 7.576, 3.962], [0.974, 0.68, 2.608], [2.199, 9.62, 9.811], [13.259, 6.187, 0.603], [3.518, 7.414, 4.242], [1.859, 7.706, 13.053], [10.641, 7.011, 3.304], [5.752, 5.293, 6.18], [3.782, 11.115, 12.766], [4.104, 4.165, 2.762]], "Si": [[1.495, 0.753, 11.448], [7.813, 5.78, 5.327], [2.189, 2.967, 9.807], [10.227, 4.701, 7.749], [5.86, 3.341, 1.53], [14.136, 13.906, 4.294], [5.107, 5.815, 4.017], [12.651, 7.613, 2.334], [13.298, 1.83, 2.557], [4.459, 8.969, 9.768], [2.808, 13.87, 5.872], [6.696, 0.626, 2.468], [11.083, 11.551, 12.705], [11.021, 9.552, 14.015], [14.26, 12.817, 12.574], [2.124, 9.758, 12.117], [12.161, 4.273, 1.264], [1.449, 5.426, 8.712], [11.994, 8.0, 8.107], [10.238, 8.632, 4.898]]}}, "notes_on_the_results": {"why_null": "Values of tauc_gap_ev that aren't known to be sound are left out. Values of youngs_modulus_gpa, bulk_modulus_gpa and shear_modulus_gpa that aren't known to be sound are left out."}, "run_times": ["melt and quench on a learned NEP in LAMMPS, and an anneal on PET-MAD-S 1.6, 6 runs (98 to 102 atoms): 1,094 to 1,561 s each on 4 vCPUs (AMD EPYC).", "r²SCAN+rVV10 relaxation in our DFT code, 6 runs (98 to 102 atoms): 66 to 152 s each on 8 vCPUs (AMD EPYC).", "r²SCAN optical spectrum and HSE06 levels in our DFT code, 6 runs (98 to 102 atoms): 108 to 181 s each on 16 vCPUs (AMD EPYC)."]}